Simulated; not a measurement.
{"formula": "Pd3SbO8", "space_group": "R-3m", "property": "Bader charges", "method": {"name": "r²SCAN, with Bader's analysis of the density", "program": "our DFT code", "known_error": "In our tests on over 100 crystals, our DFT code's and VASP's mean charges of an element differed by 0.01 e in the median, and by about 0.3 e at most, in perchlorates, where our DFT code's match a calculation with all the electrons."}, "notes": ["Sites are numbered by element in the order of the structure's list, and are given only where an element's atoms differ by 0.05 e or more.", "A Bader charge is not an oxidation state: in a salt it's usually smaller, and in an alloy it also counts how the atoms share the space.", "Our own script averages the atoms' charges, and gives any maximum of the density on a bond between two like atoms of a non-metal or metalloid to those atoms.", "Electrons between the atoms, as in an electride, count as an atom's unless the density has a maximum there.", "The values leave out spin–orbit coupling.", "The remaining notes are on the crystal's structure and ground state.", "Without a U, r²SCAN can turn an insulating oxide or halide with moments into a metal.", "r²SCAN can give a metal moments that are too large, or that the real one lacks, and can choose the wrong order."], "caution": "The crystal's structure or ground state is in some doubt; see the notes after the results.", "values": {"mean_charges_e": {"Pd": 1.41, "Sb": 2.92, "O": -0.89}, "charges_of_unlike_sites_e": {"O1": -0.75, "O2": -0.94}, "mean_basin_volumes_Å3": {"Pd": 12.0, "Sb": 9.7, "O": 14.5}}, "structure": {"cell": {"a": 6.105, "c": 15.142}, "sites": [["Pd", "9d", 0.5, 0, 0.5], ["Sb", "3a", 0, 0, 0], ["O", "6c", 0, 0, 0.2293], ["O", "18h", 0.146, 0.854, 0.0856]], "relaxed_in": "r²SCAN", "starting_structure": "a calculated one, made by putting other elements into a structure from the Materials Project or the Crystallography Open Database and relaxing it with the learned potential PET-OMat"}, "ground_state": {"method": "r²SCAN", "program": "our DFT code", "energy_above_hull_meV_per_atom": 109, "magnetic_order": "ferromagnetic", "kind_of_order_is_decided_in_this_method": false}, "notes_on_the_results": {"notes": ["The remaining notes are on the crystal's structure and ground state.", "The magnetic order is undecided, since the lowest states are too close to rank with confidence.", "The ground state's Fermi level lies about 0.6 eV above a gap of about 1.2 eV, with 1 electron between them for every 12 atoms."]}, "run_times": {"this_property": ["Our DFT code, r²SCAN single point with Bader charges (12 atoms, 8×8×8 k-mesh, spin-polarised): 20 s on 16 vCPUs (AMD EPYC)."]}}